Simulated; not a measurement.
{"material": "amorphous SiO₂/largely crystalline HfO₂ with an oxide layer of 50% Ga and 50% Y", "family": "dipole layers between amorphous silica and largely crystalline hafnia", "design": {"dopant": "Ga", "codopant": "Y", "share": 50}, "added_cations_1e14_per_cm2": {"Ga": 3.63, "Y": 3.63}, "method": "Learned potentials made this structure. NEP89 quenched the two films, and PET-MAD relaxed them, and then, with every mass set to 25 u, melted the middle of the stack at 5000 K, held it at 3200 K for 4.5 ps, cooled it to 1400 K in 9 ps and then to 100 K, and relaxed it. r²SCAN at 500 eV (PAW, Γ point, dipole correction) then relaxed it for up to 12 steps, towards 0.12 eV/Å. Atoms tagged 0 stayed where the potentials put them, and those tagged 2 moved as one body. The undoped stacks' and crystalline oxides' values were calculated beforehand in the DFT code, with the same PAW files. A threshold shift is the vacuum step of a blank, which is the same stack with a layer of HfO₂, less this stack's.", "check_against_measurements": "This method missed its check: for six elements, differences between mean shifts were 0.32 V off, where 0.25 was allowed and predicting no change gives 0.44. That supports a large change's direction, and not its size. The other quantities are unchecked. No measured shift was compared for Ga. Measured with Y alone, in other stacks: −0.14 V for 0.1 nm of its oxide, and −0.22 V for 0.7 nm (Zheng et al., IEEE Transactions on Electron Devices, 2022).", "limits": "There is no silicon channel, gate metal or fixed charge, and the layer was put at the interface by hand. The potentials have no explicit long-range electrostatics. PET-MAD's energies favour large dipoles more than r²SCAN's do, so it probably exaggerates differences between layers. The slab's free faces can set its gap. The melt's height is fixed by an assumed volume for each oxide, which the added thickness mostly repeats.", "note": "This is one small glass. Its step scatters from glass to glass by 0.6 to 1.2 V, depending on the layer, so only the mean of many is a prediction. A state's shares are as the DFT code divides it among the atoms, and another division would give other shares.", "zero_of_the_shifts": "The blank only adds HfO₂ to HfO₂, which should shift nothing, yet its vacuum step lies 0.26 ± 0.05 V from that of the stack with no layer, for an unknown cause. So the zero of these shifts is unsure by about that much, and those from the blank were mostly more negative than the measured ones. This layer's mean shift is negative from the blank and positive from the stack with no layer, so the calculation doesn't show which way it moves a threshold.", "threshold_shift_of_all_cells_V": {"mean": -0.249, "standard_error": 0.071, "cells": 126, "mean_from_the_stack_with_no_layer": 0.009}, "r2SCAN": {"vacuum_step_hafnia_less_silica_eV": -1.233, "slab_gap_eV": 4.462, "highest_filled_state_shares": {"O": 0.96, "Si": 0.02, "Hf": 0.0, "Y": 0.0, "Ga": 0.01}, "lowest_empty_state_shares": {"O": 0.52, "Si": 0.02, "Hf": 0.32, "Y": 0.05, "Ga": 0.09}, "threshold_shift_V": -0.317, "largest_force_left_eV_per_angstrom": 0.657, "dopants": {"Ga": {"effective_coordination_number": 4.01, "oxygen_bond_angstrom": 1.881, "share_of_its_oxygens_on_Si": 0.67, "share_of_its_oxygens_on_Hf": 0.2}, "Y": {"effective_coordination_number": 5.84, "oxygen_bond_angstrom": 2.292, "share_of_its_oxygens_on_Si": 0.29, "share_of_its_oxygens_on_Hf": 0.76}}, "Si_O_Si_bridges": 41, "oxygens_on_one_Si": 14, "O_O_bonds": 0}, "structure_from_the_learned_potentials": {"cell_angstrom": [10.5, 10.5, 29.0], "elements": "O O Si O O O O O O O Si O O O Si Si O O Si Si O O Si Si O O Si O Si Si O Si Si Si Si Si O Si Si O Si O Si O O O O O Si O O O O O O Si O O O O O O O Si O O Si O O O O O Hf O O Hf O O O O O Hf Hf Hf O Hf O O O O Hf O O O Hf O O Hf Hf O O O O O O O Hf O O O Hf Hf Hf O O O O O O O O Hf O O O Hf Hf Hf O Hf O Hf O O Hf O O O O Hf Hf Hf O O O Y O Ga Ga O O O O O O Ga Ga O Y Y O O O Y", "tags": "01011101001011010000100101111100011100000000010100001111011111011111100021121221221111222221221111221121121221112112212122112112122221121122122111111111111111111111", "positions_angstrom": [[8.918, 8.432, 8.391], [2.827, 0.546, 12.176], [9.775, 1.052, 7.157], [7.473, 9.806, 10.159], [9.629, 8.491, 10.955], [5.387, 0.717, 11.074], [4.837, 8.443, 7.989], [9.332, 6.216, 13.17], [6.283, 1.078, 8.605], [0.777, 1.049, 6.57], [3.534, 6.342, 15.42], [5.702, 6.305, 5.561], [0.264, 0.3, 11.072], [5.08, 6.619, 10.0], [7.134, 6.383, 6.433], [1.733, 0.153, 13.361], [3.78, 4.45, 5.306], [2.109, 9.531, 5.445], [1.842, 8.138, 6.286], [5.511, 2.351, 7.959], [7.71, 2.172, 13.408], [2.535, 3.349, 7.259], [4.111, 5.93, 5.956], [8.763, 3.254, 10.359], [6.579, 3.515, 7.736], [0.918, 9.273, 12.935], [0.441, 1.424, 9.952], [2.981, 6.392, 11.692], [10.133, 9.612, 11.988], [8.359, 8.428, 9.932], [4.159, 5.885, 7.58], [8.142, 3.76, 7.458], [2.794, 3.078, 8.828], [3.711, 3.709, 13.698], [2.357, 4.967, 11.319], [9.946, 4.836, 12.595], [8.94, 2.442, 6.858], [2.239, 0.499, 6.143], [9.228, 8.556, 6.8], [8.087, 7.658, 6.031], [5.133, 6.892, 8.423], [8.111, 5.044, 6.433], [3.501, 2.99, 5.995], [4.367, 2.756, 9.028], [4.866, 2.257, 6.485], [10.285, 2.759, 10.547], [2.849, 6.98, 5.637], [6.328, 4.627, 11.218], [3.508, 9.333, 8.318], [3.264, 0.193, 7.424], [6.653, 6.576, 7.975], [2.259, 8.384, 7.855], [7.563, 7.104, 10.458], [0.779, 5.047, 11.759], [3.071, 3.824, 12.237], [4.032, 10.288, 11.339], [0.204, 7.961, 6.343], [2.441, 4.381, 9.782], [7.685, 2.032, 10.536], [5.918, 6.776, 12.563], [4.526, 9.065, 12.216], [0.569, 1.257, 13.691], [8.663, 4.085, 8.969], [6.72, 0.75, 10.132], [3.488, 9.784, 9.868], [8.72, 4.204, 11.696], [6.282, 6.251, 11.07], [1.899, 1.82, 9.387], [10.116, 3.822, 13.891], [9.102, 10.183, 6.548], [2.8, 1.732, 5.212], [9.939, 0.973, 8.777], [10.416, 7.953, 23.361], [1.059, 2.388, 16.777], [8.69, 4.968, 20.079], [6.915, 2.705, 23.363], [1.673, 5.212, 20.134], [1.668, 3.998, 23.735], [3.416, 1.23, 21.974], [3.193, 7.504, 18.643], [10.414, 9.204, 21.777], [3.416, 2.704, 23.361], [5.341, 1.116, 18.297], [10.278, 9.226, 19.57], [9.12, 5.866, 16.059], [1.766, 6.181, 18.291], [8.666, 1.559, 23.788], [3.416, 6.481, 21.976], [6.917, 6.48, 21.975], [8.664, 9.248, 23.735], [8.666, 5.368, 22.263], [8.602, 7.925, 19.721], [10.416, 6.482, 21.972], [1.664, 1.557, 23.786], [2.607, 1.558, 15.989], [6.326, 0.144, 15.043], [1.704, 9.931, 20.035], [0.066, 3.663, 19.705], [3.416, 7.954, 23.363], [5.165, 1.558, 23.787], [8.596, 10.434, 20.126], [5.124, 2.926, 13.611], [10.415, 1.231, 21.975], [1.75, 2.618, 19.634], [6.803, 5.158, 18.174], [5.166, 6.808, 23.787], [5.14, 6.39, 18.561], [6.915, 9.203, 21.779], [10.415, 3.955, 21.781], [5.194, 10.468, 20.092], [6.967, 9.024, 19.614], [8.682, 1.133, 17.793], [6.917, 7.953, 23.362], [5.251, 7.893, 19.971], [2.545, 0.012, 14.766], [5.161, 3.998, 23.736], [8.662, 4.0, 23.737], [3.502, 4.919, 18.209], [6.916, 1.231, 21.976], [6.974, 10.393, 17.963], [8.668, 6.807, 23.788], [5.166, 0.117, 22.262], [0.334, 7.524, 18.552], [4.117, 9.997, 17.764], [3.415, 3.954, 21.777], [3.401, 3.71, 19.758], [6.982, 3.764, 19.53], [1.664, 0.118, 22.26], [5.216, 5.073, 20.176], [5.165, 5.368, 22.263], [5.165, 9.248, 23.736], [8.664, 0.119, 22.262], [6.915, 3.953, 21.779], [2.075, 5.983, 16.144], [3.569, 9.19, 19.627], [1.664, 9.248, 23.733], [7.209, 8.135, 14.809], [0.147, 4.809, 18.02], [3.416, 9.202, 21.778], [10.416, 2.704, 23.363], [7.963, 6.26, 14.559], [1.665, 5.368, 22.263], [1.664, 6.808, 23.788], [3.688, 7.681, 14.508], [5.086, 2.596, 19.629], [5.473, 8.804, 16.191], [6.627, 7.787, 17.862], [6.742, 3.676, 12.737], [7.462, 9.756, 13.984], [4.696, 6.659, 16.52], [8.965, 2.562, 19.194], [8.798, 1.834, 15.863], [2.612, 3.053, 14.713], [3.95, 5.156, 14.403], [4.463, 1.94, 16.649], [4.139, 7.375, 12.702], [9.443, 1.996, 14.044], [7.018, 4.556, 14.408], [8.75, 6.348, 18.227], [6.53, 2.402, 15.39], [6.87, 2.433, 17.775], [10.064, 10.273, 17.906], [8.869, 10.074, 12.952], [0.529, 4.26, 15.872]]}, "structure_after_r2SCAN": {"cell_angstrom": [10.5, 10.5, 29.0], "elements": "O O Si O O O O O O O Si O O O Si Si O O Si Si O O Si Si O O Si O Si Si O Si Si Si Si Si O Si Si O Si O Si O O O O O Si O O O O O O Si O O O O O O O Si O O Si O O O O O Hf O O Hf O O O O O Hf Hf Hf O Hf O O O O Hf O O O Hf O O Hf Hf O O O O O O O Hf O O O Hf Hf Hf O O O O O O O O Hf O O O Hf Hf Hf O Hf O Hf O O Hf O O O O Hf Hf Hf O O O Y O Ga Ga O O O O O O Ga Ga O Y Y O O O Y", "tags": "01011101001011010000100101111100011100000000010100001111011111011111100021121221221111222221221111221121121221112112212122112112122221121122122111111111111111111111", "positions_angstrom": [[8.918, 8.432, 8.391], [3.056, 0.536, 12.234], [9.775, 1.052, 7.157], [7.542, 9.812, 10.156], [9.69, 8.533, 11.022], [5.456, 0.707, 11.052], [4.837, 8.443, 7.989], [9.304, 6.284, 13.003], [6.283, 1.078, 8.605], [0.777, 1.049, 6.57], [4.036, 6.231, 15.152], [5.702, 6.305, 5.561], [0.566, 0.168, 10.916], [5.136, 6.707, 10.013], [7.134, 6.383, 6.433], [1.916, 0.278, 13.379], [3.78, 4.45, 5.306], [2.109, 9.531, 5.445], [1.842, 8.138, 6.286], [5.511, 2.351, 7.959], [7.789, 2.283, 13.133], [2.535, 3.349, 7.259], [4.111, 5.93, 5.956], [8.782, 3.221, 10.32], [6.579, 3.515, 7.736], [1.06, 9.383, 13.019], [0.485, 1.394, 9.919], [3.046, 6.304, 11.69], [10.343, 9.669, 11.958], [8.441, 8.451, 9.956], [4.159, 5.885, 7.58], [8.142, 3.76, 7.458], [2.794, 3.078, 8.828], [3.756, 3.615, 13.623], [2.334, 4.929, 11.309], [9.926, 4.921, 12.42], [8.94, 2.442, 6.858], [2.239, 0.499, 6.143], [9.228, 8.556, 6.8], [8.087, 7.658, 6.031], [5.133, 6.892, 8.423], [8.111, 5.044, 6.433], [3.501, 2.99, 5.995], [4.367, 2.756, 9.028], [4.866, 2.257, 6.485], [10.266, 2.646, 10.638], [2.849, 6.98, 5.637], [6.301, 4.643, 11.061], [3.508, 9.333, 8.318], [3.264, 0.193, 7.424], [6.653, 6.576, 7.975], [2.259, 8.384, 7.855], [7.678, 7.089, 10.405], [0.738, 5.184, 11.56], [2.805, 3.704, 12.319], [4.144, 10.253, 11.302], [0.204, 7.961, 6.343], [2.466, 4.366, 9.779], [7.707, 2.026, 10.468], [6.089, 6.753, 12.519], [4.648, 8.982, 12.087], [0.862, 1.49, 13.362], [8.663, 4.085, 8.969], [6.767, 0.735, 10.107], [3.499, 9.806, 9.856], [8.707, 4.292, 11.541], [6.387, 6.27, 11.0], [1.906, 1.831, 9.346], [10.182, 3.841, 13.633], [9.102, 10.183, 6.548], [2.8, 1.732, 5.212], [9.939, 0.973, 8.777], [11.226, 7.737, 22.865], [0.707, 2.34, 16.486], [9.492, 4.815, 19.626], [7.726, 2.489, 22.867], [2.461, 4.926, 19.668], [2.479, 3.782, 23.239], [4.226, 1.014, 21.478], [3.981, 7.403, 18.055], [11.224, 8.988, 21.281], [4.226, 2.487, 22.865], [6.066, 0.992, 17.89], [11.062, 9.161, 19.102], [9.579, 5.822, 15.69], [2.502, 6.063, 17.938], [9.476, 1.343, 23.292], [4.226, 6.264, 21.48], [7.727, 6.264, 21.479], [9.474, 9.032, 23.239], [9.476, 5.151, 21.767], [9.355, 7.853, 19.224], [11.227, 6.266, 21.476], [2.475, 1.341, 23.29], [2.648, 1.61, 16.295], [6.385, 0.226, 14.95], [2.505, 9.84, 19.571], [0.778, 3.485, 19.149], [4.226, 7.738, 22.866], [5.976, 1.341, 23.291], [9.436, 10.287, 19.69], [5.177, 2.876, 13.436], [11.225, 1.015, 21.479], [2.534, 2.461, 18.699], [7.593, 5.082, 17.738], [5.977, 6.591, 23.291], [5.911, 6.265, 18.085], [7.725, 8.987, 21.283], [11.225, 3.738, 21.285], [5.971, 10.295, 19.618], [7.71, 8.918, 19.1], [9.491, 1.089, 17.22], [7.727, 7.736, 22.866], [6.006, 7.721, 19.535], [2.637, 0.269, 14.863], [5.972, 3.782, 23.24], [9.472, 3.784, 23.241], [4.28, 4.836, 17.761], [7.726, 1.014, 21.48], [7.827, 10.392, 17.62], [9.478, 6.591, 23.292], [5.976, -0.099, 21.766], [1.131, 7.444, 18.18], [4.831, 9.878, 17.382], [4.226, 3.738, 21.281], [4.222, 3.503, 19.191], [7.74, 3.623, 19.067], [2.475, -0.098, 21.764], [5.981, 4.902, 19.68], [5.976, 5.152, 21.767], [5.975, 9.032, 23.24], [9.474, -0.097, 21.766], [7.726, 3.736, 21.283], [2.604, 5.911, 15.887], [4.349, 9.005, 19.177], [2.474, 9.032, 23.237], [7.657, 8.347, 14.556], [0.822, 4.795, 17.623], [4.226, 8.986, 21.282], [11.226, 2.488, 22.867], [8.091, 6.339, 14.504], [2.475, 5.152, 21.767], [2.475, 6.591, 23.292], [4.025, 7.679, 14.408], [5.936, 2.412, 19.306], [5.684, 8.718, 15.707], [7.234, 7.741, 17.356], [6.748, 3.76, 12.582], [7.932, 10.129, 14.164], [5.43, 6.394, 15.984], [9.591, 2.453, 18.759], [8.939, 1.185, 15.196], [2.85, 3.107, 14.931], [4.164, 5.149, 13.987], [4.602, 2.015, 16.829], [4.291, 7.299, 12.544], [9.603, 1.926, 13.526], [7.161, 4.606, 14.244], [9.52, 6.247, 17.861], [6.76, 2.447, 15.112], [7.49, 2.404, 17.252], [10.902, 10.24, 17.416], [9.134, 10.442, 12.812], [0.86, 4.352, 15.437]]}, "run_times": ["melt and quench of 2 cells with the learned potential PET-MAD, 64 runs (164 atoms): 1,965 to 5,488 s each on 4 vCPUs (AMD EPYC, Intel Xeon).", "r²SCAN relaxation, 127 runs (164 atoms): 103 to 983 s each on 16 vCPUs (AMD EPYC, Intel Xeon).", "HSE06 single point, 4 runs (164 atoms): 441 to 606 s each on 16 vCPUs (AMD EPYC)."]}